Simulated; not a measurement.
{"formula": "GdWO4Cl", "space_group": "C2/m", "property": "refractive index and optical absorption", "method": {"name": "r²SCAN by independent particles, moved to HSE06's gap, without excitons, local fields, phonons or spin–orbit coupling", "program": "dft", "known_error": "We have no test on magnets, and in our tests on 54 other crystals with direct gaps over 1.2 eV, it missed the refractive index measured below the gap by 3% on average."}, "notes": ["In a magnet one shift for all transitions is crude, and those within an ion's own shell, which colour many such crystals, are missing. If p, d or f levels of W form a band edge, spin–orbit coupling mixes them, which can brighten a weak or forbidden transition, though not one that parity forbids, and can shrink the spread between polarisations. r²SCAN misplaces the f levels of Gd, so the transitions from or to them are unreliable.", "The onsets share the error of HSE06's gap. In our tests on 35 oxides of early transition metals to which it gave over 4 eV, HSE06's gap was always wider than the measured one, mostly an edge of absorption, by 1.0 eV on average.", "Coordinates of k are in the reciprocal axes of the conventional cell.", "The remaining notes are on the crystal's structure and ground state.", "In a wide-gap oxide of Ti, V, Nb, Ta, Mo or W, the gap in r²SCAN is typically 0 to 15% below the measured edge of absorption, by our tests.", "r²SCAN can choose the wrong magnetic order, or give one to a crystal that really has none."], "caution": "The crystal's structure or ground state is in some doubt; see the notes after the results.", "structure": {"cell": {"a": 10.356, "b": 7.347, "c": 6.916, "beta": 107.36}, "sites": [["Gd", "4i", 0.2227, 0, 0.1154], ["W", "4i", 0.3632, 0, 0.7338], ["O", "4i", 0.2968, 0, 0.4686], ["O", "4i", 0.4582, 0, 0.1968], ["O", "8j", 0.1987, 0.3114, 0.155], ["Cl", "4i", 0.0106, 0, 0.764]], "relaxed_in": "r²SCAN", "starting_structure": "a calculated one from the Materials Project"}, "values": {"refractive_index_at_long_wavelengths": 1.89, "electronic_permittivity": 3.57, "refractive_index_at_589_nm": 1.92, "refractive_index_at_589_nm_by_polarisation": {"along b": 1.86, "along c": 1.95, "perpendicular to the bc plane": 1.96}, "birefringence_at_long_wavelengths": 0.096, "birefringence_at_589_nm": 0.104, "abbe_number": 37, "onset_of_direct_absorption_at_1_per_μm_eV": 5.25, "onset_above_band_gap_eV": 0.67, "onset_of_direct_absorption_at_10_per_μm_eV": 5.73, "direct_absorption_at_589_nm_per_μm": 0, "efficiency_of_an_ideal_solar_cell_0.5_μm_thick_by_direct_absorption_percent": 0.0}, "ground_state": {"method": "r²SCAN", "program": "dft", "energy_above_hull_meV_per_atom": 0, "magnetic_order": "antiferromagnetic", "kind_of_order_is_decided_in_this_method": false}, "notes_on_the_results": {"notes": ["Every transition is moved up by 1.05 eV, which makes the least direct gap 4.99 eV, as in HSE06. The band gap in HSE06 is 4.58 eV, and without phonons nothing is absorbed between the two.", "The transition across r²SCAN's least direct gap, at a point near k = (0, 0.21, 0), is forbidden or nearly so: its Kane energy 2|p|²/m is under 0.01 eV. The first transition at that point whose mean Kane energy is 1 eV or more lies 2.16 eV higher.", "Some polarisation reaches 1 per μm at 5.19 eV, and at 5.30 eV all of them do, a spread of 0.11 eV. The first polarisation lies at 33° from a and the last along b, 90° apart.", "Up to 12 eV, the mean ε₂, smoothed, has peaks of 4.0 at 7.1 eV, 4.7 at 8.6 eV, 4.4 at 9.8 eV and 4.2 at 10.9 eV.", "The remaining notes are on the crystal's structure and ground state.", "The magnetic order is undecided, since the lowest states are too close to rank with confidence.", "The gap depends on the order: in r²SCAN and on the same k-points, another state, with a net moment of 7.0 μB per formula unit, has a gap that is 0.07 eV narrower."]}, "run_times": {"this_property": ["HSE06 single point with band energies (14 atoms, 3×3×3 k-mesh, bands at 8 k-points, spin-polarised): 71 s on 16 vCPUs (AMD EPYC).", "r²SCAN single point with independent-particle optics, 2 runs (14 atoms, 180 k-points, spin-polarised): 70 s (1 k-point for the optics, 62 empty bands) and 11 min (85 empty bands) on 16 vCPUs (AMD EPYC).", "Together these used 3.5 vCPU-hours."]}}